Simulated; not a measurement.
{"formula": "EuAsO4", "space_group": "I4_1/amd", "property": "a calculation that gave no result", "of": {"calculation": "the dielectric response"}, "method": {"name": "the dielectric response, for the crystal as relaxed in r²SCAN", "program": "dft"}, "notes": ["Perturbation theory here doesn't take r²SCAN with spin. So this calculation moves atoms for the vibrations and the Born charges, and takes the electronic permittivity from HSE06, or failing that from PBEsol. It also repeats the whole in PBEsol, for comparison.", "The remaining notes are on the crystal's structure and ground state.", "A real form can lie above another if it is made at high pressure or temperature. DFT can also misrank two forms, as r²SCAN puts rutile above anatase, and hcp Co above bcc.", "r²SCAN puts Eu's filled 4f levels too high, which narrows the gap of a compound of divalent Eu or closes it, and its volume can be 5% too small. It also binds trivalent Eu too weakly, by about 0.6 eV for each Eu atom beyond its usual error, in our test against measurement.", "Beside the open 4f shell of trivalent Ce, Eu or Yb, the gap in r²SCAN usually opens at the 4f levels, and was 4 to 8 times too narrow in our tests on five oxides.", "r²SCAN can choose the wrong magnetic order, or give one to a crystal that really has none."], "caution": "The crystal's structure or ground state is in some doubt; see the notes after the results.", "structure": {"origin_choice": 2, "cell": {"a": 7.195, "c": 6.379}, "sites": [["Eu", "4a", 0, 0.75, 0.125], ["As", "4b", 0, 0.25, 0.375], ["O", "16h", 0, 0.0706, 0.2042]], "relaxed_in": "r²SCAN", "starting_structure": "a measured one from the Crystallography Open Database"}, "ground_state": {"method": "r²SCAN", "program": "dft", "energy_above_hull_meV_per_atom": 9, "magnetic_order": "ferromagnetic", "kind_of_order_is_decided_in_this_method": false}, "notes_on_the_results": {"notes": ["The electrons, or their response, did not reach self-consistency.", "The remaining notes are on the crystal's structure and ground state.", "The crystal lies 9 meV per atom above another structure of this formula, one built by analogy with a form of NdAsO₄, in space group I4_1/a.", "Its Eu has a moment of about 6 μB, which marks it as trivalent, or nearly so. The real trivalent ion has no moment in its ground state, since its orbital moment, which is left out here, cancels its spin. r²SCAN also puts its one empty majority-spin 4f level at or just above the Fermi level, which closes any real gap or makes it far too narrow.", "The magnetic order is undecided, since an order that lay near or below parallel spins in rougher runs has no final run on this structure.", "A distortion to a lower symmetry shifts atoms by up to 0.01 Å, which is averaged out in the structure that is given.", "The bands are those of the cell of 48 atoms that gives the energy. It is made of copies or near copies of a smaller one, of 12 atoms, but a fresh run in that ended 2.9 meV per atom higher, with a gap of 0.46 eV on its own k-mesh. Such a difference can come from another state of the electrons, from a slight distortion that is lost, or from the k-mesh.", "A further start on the same structure and k-points, with the DFT code's light search for a lower state, ended at the same energy, as far as two builds can be compared. That search tries few states, and is no full test of this one's stability, so there may be a lower one, with other bands."]}, "run_times": {"this_calculation": ["r²SCAN finite-difference Γ-point phonons with their ground state, with its SCF unconverged, 2 runs (12 atoms, 6×6×6 k-mesh, spin-polarised): 4.7 to 9.6 min each on 16 vCPUs (AMD EPYC)."]}}